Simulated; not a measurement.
{"formula": "C13H17NO2Se", "space_group": "P-1", "property": "spin–orbit splittings at the band edges", "method": {"name": "r²SCAN with spin–orbit coupling", "program": "dft", "known_error": "In our tests on 11 semiconductors with no atom heavier than tellurium, r²SCAN's split-off energies were typically 5% under the measured ones (in Carrier and Wei, arXiv:cond-mat/0403409), while its gaps are usually too narrow, and its spin splittings have had only one test against measurement (Sakano et al., arXiv:1205.3005)."}, "notes": ["The bands, and so the gap, were made self-consistent with spin–orbit coupling, with no atom moved.", "The crystal has an inversion, which with time reversal keeps every level twofold, so no band's spins are split.", "Coordinates of k are in the reciprocal axes of the conventional cell.", "The remaining notes are on the crystal's structure and ground state.", "In a crystal of molecules, the gap in r²SCAN+rVV10 was typically 35 to 45% narrower than by G₀W₀ in our tests."], "caution": "The crystal's structure or ground state is in some doubt; see the notes after the results.", "values": {"r²SCAN_gap_without_the_coupling_eV": 2.19, "r²SCAN_gap_with_the_coupling_eV": 2.18, "valence_top_at": "Γ", "conduction_bottom_at": "near k = (−0.14, 0.06, 0.46)", "valence_spin_splitting_meV": 0, "valence_spin_splitting_coefficient_α_eV_Å": 0, "conduction_spin_splitting_meV": 0, "conduction_spin_splitting_coefficient_α_eV_Å": 0}, "structure": {"cell": {"a": 8.604, "b": 9.144, "c": 9.797, "alpha": 105.63, "beta": 107.25, "gamma": 108.01}, "sites": [["C", "2i", -0.0124, 0.2177, 0.2234], ["C", "2i", 0.0342, 0.0782, 0.258], ["C", "2i", 0.1053, 0.2278, 0.8477], ["C", "2i", 0.1311, 0.3895, 0.3436], ["C", "2i", 0.1957, 0.8051, 0.776], ["C", "2i", 0.2131, 0.5324, 0.0015], ["C", "2i", 0.2205, 0.101, 0.267], ["C", "2i", 0.2372, 0.3848, 0.9822], ["C", "2i", 0.3418, 0.6834, 0.1217], ["C", "2i", 0.3923, 0.3915, 0.0892], ["C", "2i", 0.4743, 0.792, 0.5744], ["C", "2i", 0.4791, 0.4572, 0.791], ["C", "2i", 0.4974, 0.6894, 0.2246], ["H", "2i", 0.0185, 0.7934, 0.8926], ["H", "2i", 0.0328, 0.0818, 0.3702], ["H", "2i", 0.0923, 0.4869, 0.3224], ["H", "2i", 0.0924, 0.5263, 0.9194], ["H", "2i", 0.1586, 0.0864, 0.9693], ["H", "2i", 0.1449, 0.3999, 0.461], ["H", "2i", 0.1923, 0.8008, 0.6625], ["H", "2i", 0.2275, 0.7037, 0.7954], ["H", "2i", 0.262, 0.4141, 0.34], ["H", "2i", 0.3039, 0.924, 0.8655], ["H", "2i", 0.3205, 0.7964, 0.1339], ["H", "2i", 0.3558, 0.4513, 0.7126], ["H", "2i", 0.3894, 0.7296, 0.4505], ["H", "2i", 0.4172, 0.2803, 0.0745], ["H", "2i", 0.3988, 0.1928, 0.6832], ["H", "2i", 0.4322, 0.7149, 0.6357], ["H", "2i", 0.472, 0.9131, 0.6232], ["O", "2i", 0.2513, 0.0537, 0.1533], ["O", "2i", 0.3468, 0.1834, 0.4109], ["N", "2i", 0.0946, 0.0848, 0.8624], ["Se", "2i", 0.0344, 0.7717, 0.3337]], "relaxed_in": "r²SCAN+rVV10", "starting_structure": "a measured one from the Crystallography Open Database"}, "ground_state": {"method": "r²SCAN+rVV10", "program": "dft", "energy_above_hull_meV_per_atom": 154, "magnetic_order": "none"}, "notes_on_the_results": {"notes": ["Without the coupling, neither edge is a threefold level that lies clear of the other bands, so no split-off energy is given.", "The remaining notes are on the crystal's structure and ground state.", "The crystal's relaxation moved far from the starting structure.", "Its volume ends 8% smaller than in the measured structure from which it began. The calculation leaves out thermal and zero-point expansion."]}, "run_times": {"this_property": ["r²SCAN single point, 2 runs (68 atoms): 9 s (18 k-points) and 26 s (80 k-points) on 16 vCPUs.", "r²SCAN single point with band energies, 3 runs (68 atoms, 18 k-points): from 19 s (bands at 30 k-points) to 25 s (bands at 46 k-points) on 16 vCPUs (Intel Xeon), summing to 69 s.", "r²SCAN+SOC single point with band energies (68 atoms, 18 k-points, with a search for the band edges over many further k-points): 36 s on 16 vCPUs (Intel Xeon).", "Together these used 37 vCPU-minutes."]}}